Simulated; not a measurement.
{"formula": "CuSiO3·H2O", "space_group": "R-3", "property": "band gap", "method": {"name": "HSE06, without phonons or spin–orbit coupling", "program": "dft", "known_error": "In our tests on nine magnetic oxides of copper, HSE06's gap was always wider than the measured one, by 1.4 eV on average."}, "notes": ["Whether the gap is direct is judged in the zone of the magnetic cell, which is twice as large as the crystal's primitive cell and folds its bands.", "Excitations within a partly filled d shell can absorb light far below this gap.", "The remaining notes are on the crystal's structure and ground state.", "r²SCAN can choose the wrong magnetic order, or give one to a crystal that really has none."], "structure": {"cell": {"a": 14.58, "c": 7.756}, "sites": [["Cu", "18f", 0.0033, 0.406, 0.4357], ["H", "18f", 0.0279, 0.1521, 0.9547], ["H", "18f", 0.0615, 0.887, 0.1914], ["Si", "18f", 0.0415, 0.8243, 0.5414], ["O", "18f", 0.0189, 0.7191, 0.4357], ["O", "18f", 0.0443, 0.8626, 0.0726], ["O", "18f", 0.0656, 0.5584, 0.3821], ["O", "18f", 0.0716, 0.1806, 0.4166]], "relaxed_in": "r²SCAN", "starting_structure": "a measured one from the Crystallography Open Database"}, "values": {"band_gap_eV": 4.39, "gap_type": "direct", "least_direct_gap_eV": 4.39, "sizes_of_the_largest_moments_within_atomic_spheres_μB": {"Cu": 0.77}}, "measured": ["Measured: band gap 3.8 eV (rhombohedral dioptase, hexahydrate, powder, 300 K, UV-VIS reflectance)."], "ground_state": {"method": "r²SCAN", "program": "dft", "energy_above_hull_meV_per_atom": 22, "band_gap_eV": 1.84, "magnetic_order": "antiferromagnetic"}, "run_times": {"this_property": ["HSE06 single point (96 atoms, 2×2×2 k-mesh, spin-polarised): 42 s on 32 vCPUs (AMD EPYC)."]}}